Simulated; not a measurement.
{"formula": "CuBe2F6", "space_group": "C2/c", "property": "Bader charges", "method": {"name": "r²SCAN+U (U = 3 eV on Cu), with Bader's analysis of the density", "program": "our DFT code", "known_error": "In our tests on over 100 crystals, our DFT code's and VASP's mean charges of an element differed by 0.01 e in the median, and by about 0.3 e at most, in perchlorates, where our DFT code's match a calculation with all the electrons."}, "notes": ["Sites are numbered by element in the order of the structure's list, and are given only where an element's atoms differ by 0.05 e or more.", "A Bader charge is not an oxidation state: in a salt it's usually smaller, and in an alloy it also counts how the atoms share the space.", "Our own script averages the atoms' charges, and gives any maximum of the density on a bond between two like atoms of a non-metal or metalloid to those atoms.", "The remaining notes are on the crystal's structure and ground state.", "In our tests on five chlorides and bromides, the gap in r²SCAN with a U was up to 1.5 eV too narrow. We have tested no fluoride, whose gap may be several eV too narrow.", "r²SCAN+U can choose the wrong magnetic order, or give one to a crystal that really has none."], "structure": {"cell": {"a": 9.249, "b": 8.526, "c": 5.223, "beta": 105.97}, "sites": [["Cu", "4e", 0, 0.1032, 0.25], ["Be", "8f", 0.1955, 0.4205, 0.2269], ["F", "8f", 0.1274, 0.0664, 0.6828], ["F", "8f", 0.1397, 0.4977, 0.4523], ["F", "8f", 0.1457, 0.248, 0.2021]], "relaxed_in": "r²SCAN+U (U = 3 eV on Cu)", "starting_structure": "a calculated one from the Alexandria database"}, "values": {"mean_charges_e": {"Cu": 1.48, "Be": 1.79, "F": -0.84}, "charges_of_unlike_sites_e": {"F1": -0.82, "F2": -0.9, "F3": -0.82}, "mean_basin_volumes_Å3": {"Cu": 9.0, "Be": 1.3, "F": 14.2}}, "ground_state": {"method": "r²SCAN+U", "program": "our DFT code", "energy_above_hull_meV_per_atom": 25, "magnetic_order": "antiferromagnetic"}, "notes_on_the_results": {"notes": ["The basins leave out 2% of the cell, where the density is under 0.001 electrons per bohr³."]}, "run_times": {"this_property": ["Our DFT code, r²SCAN+U single point with Bader charges (36 atoms, 112 k-points, spin-polarised): 45 s on 16 vCPUs (Intel Xeon)."]}}